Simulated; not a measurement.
{"formula": "GaSe", "space_group": "P6_3mc", "property": "point defect", "of": {"defect": "I on Se's site", "site": ["Se", "2a", 0, 0, 0.3612]}, "method": {"name": "r²SCAN+rVV10 supercell at one k-point, searched from several starting structures in PBEsol, corrected for its size, and set against HSE06's band edges", "program": "VASP 6.6.1, with our DFT code for the band edges and the permittivity, and pydefect 0.10.1 for the correction"}, "notes": ["I₂ is taken as no richer than at 1000 K and 1 bar, and all else is at 0 K.", "The remaining notes are on the crystal's structure and ground state.", "The gap in r²SCAN+rVV10 is typically 20 to 30% too narrow, by our tests."], "caution": "Some of these results are doubtful; see the notes after them.", "values": {"host_band_gap_eV": 1.86, "stable_charges": [1, 0, -1], "transition_levels": [{"charges": "+1/0", "above_valence_band_eV": 1.27, "below_conduction_band_eV": 0.59}, {"charges": "0/-1", "above_valence_band_eV": 1.29, "below_conduction_band_eV": 0.57}], "formation_energy_with_fermi_level_at_valence_band_top_eV": {"+1": 0.5, "0": 1.78, "-1": 3.07}, "formation_energy_with_fermi_level_in_mid_gap_eV": 1.43, "growth_for_these_energies": {"favours_the_defect": "most", "chemical_potentials_from_elements_at_0_K_eV": {"I": -1.06, "Se": -1.35}, "in_equilibrium_with": ["elemental Ga", "I₂ gas at 1000 K and 1 bar"]}, "unpaired_electrons": {"+1": 0, "0": 1, "-1": 0}, "capture_of_a_carrier": {"charge_before": 0, "captures": "hole", "zero_phonon_line_eV": 1.27, "relaxation_energy_eV": 0.71, "mean_phonon_energy_meV": 15, "huang_rhys_factor": 47.0, "classical_barrier_to_nonradiative_capture_eV": 0.11, "emission_peak_if_radiative_eV": 0.57, "emission_width_at_300_K_eV": 0.46}}, "structure": {"cell": {"a": 3.755, "c": 32.175}, "sites": [["Ga", "2a", 0, 0, 0], ["Ga", "2a", 0, 0, 0.0756], ["Ga", "2b", "1/3", "2/3", 0.2496], ["Ga", "2b", "1/3", "2/3", 0.3252], ["Se", "2a", 0, 0, 0.2137], ["Se", "2a", 0, 0, 0.3612], ["Se", "2b", "1/3", "2/3", 0.464], ["Se", "2b", "1/3", "2/3", 0.6116]], "relaxed_in": "r²SCAN+rVV10", "starting_structure": "a measured one from the Crystallography Open Database"}, "ground_state": {"method": "r²SCAN+rVV10", "program": "our DFT code", "energy_above_hull_meV_per_atom": 0, "magnetic_order": "none"}, "notes_on_the_results": {"notes": ["Charges from +1 to −1 were calculated, in a supercell of 144 atoms whose images lie 11.3 Å apart. There, at one mean-value k-point, away from Γ, VASP relaxed 13 defect structures with PBEsol, and then, with r²SCAN+rVV10, the best at each charge that the defect held. A relaxation stops, often at its first step in the second functional, once it is predicted to gain under 4 meV more in the first or 8 meV in the second, and that gain is counted. One that runs out of steps may have up to 50 meV left. The size correction (after Kumagai and Oba) uses a static permittivity taken as 6.0 to 10.3 by axis. In our DFT code's perturbation theory with r²SCAN a polar vibration is too near zero in frequency to fix the permittivity, and that vibration is taken as real and very soft. Of three sites it is on the one that is lowest at a charge of +1, by 0.01 and 0.01 eV in PBEsol. Its other charges were started only there, and on another site its levels may differ. Of the four sites that Se has, only three were calculated.", "Aligned by the mean electrostatic potential, HSE06's valence-band top lies 0.19 eV below r²SCAN+rVV10's, and its conduction-band bottom 0.26 eV above r²SCAN+rVV10's, whose gap is 1.42 eV with the supercell's settings. Unless it is said below, a deep level stays put while those edges move, so its depth changes by that edge's shift.", "At a charge of +1, it has 3 Ga at 2.76 Å, where Se had 3 Ga at 2.46 Å. At a charge of 0, with one unpaired electron, it has 2 Ga at 2.69 Å, where Se had 3 Ga at 2.46 Å (of which 1 Ga is now 3.33 Å away), and one Ga atom has moved 1.0 Å away from the defect's site. At a charge of −1, it has 2 Ga at 2.67 Å, where Se had 3 Ga at 2.46 Å (of which 1 Ga is now 3.74 Å away), and one Ga atom has moved 1.4 Å away from the defect's site.", "At a charge of 0 the defect can capture a hole from the valence-band top, which frees 1.27 eV. The atoms then move, by 6.4 amu^½ Å in mass-weighted distance, and give 0.71 eV to phonons, so the emission peaks at 0.57 eV. Of that relaxation, 0.04 eV is the correction for the cell's size, mostly for the ions' polarisation beyond it. The motion and its forces are only those within the cell. By the forces that set off that motion, the phonons' mean energy is 15 meV, and so the Huang–Rhys factor is 47. That makes the band 0.24 eV wide at half its height in the cold, and 0.46 eV at 300 K. The two states' parabolas cross 0.11 eV up, which is the classical barrier to capture without light. Any error in HSE06's gap passes into these energies. Stiff modes rule the phonons' mean energy, so the Huang–Rhys factor is a lower bound. In our tests in GaN, this method's emission peaks were 0.15 to 0.9 eV too low.", "The charge 0 is stable by only 0.01 eV, which is within this method's error, so it may not be stable at all. Only the nearest neighbours are listed, so longer bonds may be left out."], "on_the_method": {"known_error": "Twenty donors' levels were 0.15 eV from measured ones on average, but the seven deeper than 0.1 eV were 0.4 off and the worst 1.4; formation energies were 0.5 eV off for Schottky and Frenkel pairs, nearly all in halides, and a like calculation of neutral oxygen vacancies was 0.8 eV off."}}, "run_times": {"this_property": ["Our DFT code, r²SCAN single point, 2 runs (16 atoms): 11 s (36 k-points) and 18 s (200 k-points) on 4 vCPUs (AMD EPYC).", "Our DFT code, r²SCAN single point with band energies, 2 runs (16 atoms, 36 k-points): 21 s (bands at 42 k-points) and 29 s (bands at 3 k-points) on 4 vCPUs.", "Our DFT code, HSE06 single point with band energies (16 atoms, 49 k-points, bands at 3 k-points): 3.7 min on 16 vCPUs (Intel Xeon).", "Our DFT code, r²SCAN single point with band energies (16 atoms, 64 k-points, bands at 4 k-points): 18 s on 4 vCPUs (Intel Xeon 6975P-C).", "Our DFT code, r²SCAN DFPT Γ-point phonons, permittivity and Born charges with their ground state (16 atoms, 64 k-points, 288-point k-mesh for the density and further k-points of its own for the field's response): 3.0 min on 16 vCPUs (AMD EPYC).", "pydefect, finite-size charge corrections, 14 runs: 2 to 5 s each on 4 vCPUs, summing to 47 s.", "Its runs, timed or not, include those on the perfect crystal, and any on an element, but not those behind its hull of competing phases."]}}